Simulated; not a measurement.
{"series": "Pd adatoms on faces of Ir", "what_changes": "the face", "about": "These values are gathered from the members' own records, and the series may have further members that aren't given here. A pair of members is compared in the methods that have both. The methods disagree on it if two put it in opposite orders, each by more than any stated margin, and it's otherwise too close to tell if one is within that margin. Signs are counted likewise. A percentage is null where the mean size is within the margin. Agreement between methods doesn't show that they're right.", "quantities": [{"quantity": "barrier for hopping, in the easiest direction, in eV", "methods_and_checks": ["Plane-wave PAW in the DFT code. Sites and paths were searched on a learned potential that was corrected to each member's first method, and were converged in every semilocal one, while any hybrid's values are single points. A barrier for hopping is the highest saddle on the lowest route that was found from the adatom's lowest site to a copy of it, less that site's energy. On flat faces, mostly of metals, r²SCAN+rVV10's barriers have a median error of 26% against 87 measurements, which misses our mark of 20%."], "members": [{"member": "Ir(100)", "r²SCAN+rVV10": 0.876, "PBEsol": 0.904, "RPBE": 0.737}, {"member": "Ir(110)", "note": "Its own record lists a doubt.", "PBEsol": 0.752, "r²SCAN+rVV10": 0.668, "RPBE": 0.576}, {"member": "Ir(111)", "r²SCAN+rVV10": 0.195, "PBEsol": 0.19, "RPBE": 0.163}], "agreement": {"margin": 0.02, "all methods": {"on_each_member's_sign": {"agree": 3, "disagree": 0}, "on_each_pair's_order": {"agree": 3, "disagree": 0}}, "PBEsol against r²SCAN+rVV10": {"on_each_member's_sign": {"agree": 3, "disagree": 0}, "on_each_pair's_order": {"agree": 3, "disagree": 0}, "mean_difference": 0.0357, "mean_absolute_difference_as_percent_of_the_mean_size": 6.7, "mean_absolute_difference_in_changes_between_members_as_percent_of_their_mean_size": 13.1}, "RPBE against r²SCAN+rVV10": {"on_each_member's_sign": {"agree": 3, "disagree": 0}, "on_each_pair's_order": {"agree": 3, "disagree": 0}, "mean_difference": -0.0877, "mean_absolute_difference_as_percent_of_the_mean_size": 15.1, "mean_absolute_difference_in_changes_between_members_as_percent_of_their_mean_size": 15.7}}}, {"quantity": "barrier for exchange with a surface atom, in eV", "methods_and_checks": ["Plane-wave PAW in the DFT code. Sites and paths were searched on a learned potential that was corrected to each member's first method, and were converged in every semilocal one, while any hybrid's values are single points. In an exchange the adatom takes a surface atom's place, and that atom becomes the adatom. On flat faces, mostly of metals, r²SCAN+rVV10's barriers have a median error of 26% against 87 measurements, which misses our mark of 20%."], "members": [{"member": "Ir(100)", "r²SCAN+rVV10": 1.411, "PBEsol": 1.575, "RPBE": 1.321}, {"member": "Ir(110)", "note": "Its own record lists a doubt.", "PBEsol": 1.44, "r²SCAN+rVV10": 1.36, "RPBE": 1.269}], "agreement": {"margin": 0.02, "all methods": {"on_each_member's_sign": {"agree": 2, "disagree": 0}, "on_each_pair's_order": {"agree": 1, "disagree": 0}}, "PBEsol against r²SCAN+rVV10": {"on_each_member's_sign": {"agree": 2, "disagree": 0}, "on_each_pair's_order": {"agree": 1, "disagree": 0}, "mean_difference": 0.122, "mean_absolute_difference_as_percent_of_the_mean_size": 8.8, "mean_absolute_difference_in_changes_between_members_as_percent_of_their_mean_size": 164.7}, "RPBE against r²SCAN+rVV10": {"on_each_member's_sign": {"agree": 2, "disagree": 0}, "on_each_pair's_order": {"agree": 1, "disagree": 0}, "mean_difference": -0.0905, "mean_absolute_difference_as_percent_of_the_mean_size": 6.5, "mean_absolute_difference_in_changes_between_members_as_percent_of_their_mean_size": 2.0}}}, {"quantity": "adsorption energy, in eV", "methods_and_checks": ["Plane-wave PAW in the DFT code. Sites and paths were searched on a learned potential that was corrected to each member's first method, and were converged in every semilocal one, while any hybrid's values are single points. An adsorption energy is from the clean slab and the free atom, and is negative where the atom binds. Against 26 measured adsorption energies of metal atoms, nearly all on metals, r²SCAN+rVV10's median error is 26% (0.53 eV; always guessing the measured median gives 15%), and it binds too strongly in 21. That misses our mark of 10%."], "members": [{"member": "Ir(100)", "r²SCAN+rVV10": -4.769, "PBEsol": -4.726, "RPBE": -3.572}, {"member": "Ir(110)", "note": "Its own record lists a doubt.", "PBEsol": -4.883, "r²SCAN+rVV10": -4.849, "RPBE": -3.618}, {"member": "Ir(111)", "r²SCAN+rVV10": -4.014, "PBEsol": -3.969, "RPBE": -2.942}], "agreement": {"margin": 0.02, "all methods": {"on_each_member's_sign": {"agree": 3, "disagree": 0}, "on_each_pair's_order": {"agree": 3, "disagree": 0}}, "PBEsol against r²SCAN+rVV10": {"on_each_member's_sign": {"agree": 3, "disagree": 0}, "on_each_pair's_order": {"agree": 3, "disagree": 0}, "mean_difference": 0.018, "mean_absolute_difference_as_percent_of_the_mean_size": 0.9, "mean_absolute_difference_in_changes_between_members_as_percent_of_their_mean_size": 9.5}, "RPBE against r²SCAN+rVV10": {"on_each_member's_sign": {"agree": 3, "disagree": 0}, "on_each_pair's_order": {"agree": 3, "disagree": 0}, "mean_difference": 1.17, "mean_absolute_difference_as_percent_of_the_mean_size": 25.7, "mean_absolute_difference_in_changes_between_members_as_percent_of_their_mean_size": 19.0}}}]}